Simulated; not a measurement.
{"formula": "C7H9Br4NTi", "space_group": "Aea2", "property": "refractive index and optical absorption", "method": {"name": "r²SCAN+rVV10 by independent particles, moved to HSE06's gap, without excitons, local fields, phonons or spin–orbit coupling", "program": "dft", "known_error": "In our tests on three crystals of molecules or rare-gas atoms the refractive index was 6 to 9% too high, partly because their relaxed cells are denser than the measured ones."}, "notes": ["The onsets rest on HSE06's gap, which is too narrow in such crystals, and leave out excitons, which lower a real edge and so take back much of that error, or reverse it. In our two tests, that gap lay 0.3 and 0.4 eV above the measured edge of absorption.", "The remaining notes are on the crystal's structure and ground state.", "In a crystal of molecules, the gap in r²SCAN+rVV10 was typically 35 to 45% narrower than by G₀W₀ in our tests."], "structure": {"cell": {"a": 10.966, "b": 11.601, "c": 9.777}, "sites": [["N", "4a", 0, 0, 0], ["H", "4a", 0, 0, 0.3927], ["H", "8b", 0.0542, 0.2197, 0.9175], ["H", "8b", 0.1052, 0.1565, 0.262], ["H", "8b", 0.1574, 0.2427, 0.0531], ["H", "8b", 0.1921, 0.1408, 0.9244], ["Ti", "4a", 0, 0, 0.7779], ["C", "4a", 0, 0, 0.2819], ["C", "8b", 0.0572, 0.0856, 0.0682], ["C", "8b", 0.0584, 0.0869, 0.2101], ["C", "8b", 0.1185, 0.1772, 0.9864], ["Br", "8b", 0.0946, 0.133, 0.6283], ["Br", "8b", 0.1852, 0.3869, 0.3175]], "relaxed_in": "r²SCAN+rVV10", "starting_structure": "a measured one from the Crystallography Open Database"}, "values": {"refractive_index_at_long_wavelengths": 1.9, "electronic_permittivity": 3.63, "refractive_index_at_589_nm": 2.0, "refractive_index_at_589_nm_by_polarisation": {"along a": 2.01, "along b": 2.02, "along c": 1.97}, "birefringence_at_long_wavelengths": 0.022, "birefringence_at_589_nm": 0.045, "abbe_number": 11, "onset_of_direct_absorption_at_1_per_μm_eV": 3.32, "onset_above_band_gap_eV": 0.03, "onset_of_direct_absorption_at_10_per_μm_eV": 3.37, "direct_absorption_at_589_nm_per_μm": 0, "efficiency_of_an_ideal_solar_cell_0.5_μm_thick_by_direct_absorption_percent": 2.2}, "ground_state": {"method": "r²SCAN+rVV10", "program": "dft", "energy_above_hull_meV_per_atom": 111, "magnetic_order": "none"}, "notes_on_the_results": {"notes": ["Every transition is moved up by 0.86 eV, which makes the least direct gap 3.31 eV, as in HSE06. That is also its band gap, to within 0.02 eV.", "The transition across r²SCAN+rVV10's least direct gap, at Γ, is weak: its Kane energy 2|p|²/m is 0.03 eV, as a mean over polarisations (0.00 along a, 0.00 along b and 0.08 along c). That is summed over the 2 transitions within about 0.03 eV of the lowest. The first transition at that point whose mean Kane energy is 1 eV or more lies 0.47 eV higher. But absorption is strong just above that gap, so the transition across the least direct gap doesn't describe the edge.", "The polarisations' onsets lie close together: their spread, from where one reaches 1 per μm to where all do, is 0.01 eV.", "Up to 10 eV, the mean ε₂, smoothed by 0.1 eV, has peaks of 4.3 at 3.9 eV, 4.5 at 5.4 eV, 5.0 at 6.1 eV and 3.0 at 6.7 eV.", "The remaining notes are on the crystal's structure and ground state.", "The crystal's relaxation began in space group C2 with 44 atoms in the primitive cell, and ended within 0.03 Å of the higher symmetry of space group Aea2."]}, "run_times": {"this_property": ["HSE06 single point with band energies (44 atoms, 18 k-points, bands at 5 k-points): 27 s on 32 vCPUs (AMD EPYC).", "r²SCAN+rVV10 single point with independent-particle optics (44 atoms, 30 k-points, 224 bands, k·p interpolation between the k-points): 76 s on 16 vCPUs (Intel Xeon).", "r²SCAN+rVV10 single point with independent-particle optics (44 atoms, 30 k-points, 1 k-point for the optics, 73 empty bands): 38 s on 16 vCPUs (AMD EPYC).", "Together these used 45 vCPU-minutes."]}}